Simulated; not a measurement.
{"material": "amorphous N₅₄Si₄₆ at 2.964 g/cm³", "family": "covalent amorphous films", "design": {"base": "Si", "second": "N", "second_percent": 54, "third": null, "third_percent": 0, "fourth": null, "fourth_percent": 0, "packing": 99}, "nominal_atomic_percent": {"N": 54.0, "Si": 46.0}, "method": "One cell of this glass, which learned potentials quenched from the melt and DFT then relaxed. One cell's values scatter about the glass's. Springs hindered gas molecules from forming while it was hot, and where there is Si they also hinder any O from bonding to C or H. The density is an input. So fast a quench leaves far more dangling bonds than a real film has, and the composition may really crystallise or unmix. VASP then calculated the cells in r²SCAN+rVV10 at one k-point, without spin. A cell counts as relaxed if no force is over 0.15 eV/Å. A learned potential proposes how the ions follow a strain or a field, and directions in which it slides are pinned. That can leave one cell's modulus a fifth too high. The moduli are Voigt's averages, an upper bound. Neighbours are counted within 0.4 Å of the sum of their covalent radii but not across four-membered rings, and their means are over the atoms other than hydrogen. The mean bond length averages each kind of bond's median, and leaves out bonds to hydrogen. The formation energy is from the elements' crystals and molecules, whose runs had their own cutoff and k-meshes, with no correction. The electrons' responses are plain r²SCAN's. The spectrum is of independent electrons on a finer mesh, with the empty bands raised by HSE06's shift. The index is at 633 nm, from ε∞ in a finite field, with that spectrum's dispersion. A defect's absorption can pull a cell's index below √ε∞.", "check_against_measurements": {"summary": "Against measurements on deposited films, at their measured densities, this method's mean error, and its root-mean-square error in a change, were: Young's modulus 15% high and 31% (9 cases, and 4 with no value); index 31% high and 76% (10 cases, and 7 with no value); dielectric constant κ 4% low and 23% (13 cases, and 1 with no value). Over amorphous materials of all sorts, they were 1% high and 2% for 50 bond lengths, and 1% high and 13% for 53 coordination numbers. The index did no better than predicting no change. No formation energy or thermal conductivity was compared.", "properties": {"Young's modulus": {"bar": "missed, with an error in a change of 31%, against a bar of 22% and 143% for predicting no change", "least_change_taken_as_resolved": "37%"}, "dielectric constant κ": {"bar": "missed, with an error in a change of 23%, against a bar of 15% and 40% for predicting no change", "least_change_taken_as_resolved": "27%"}, "mean bond length": {"bar": "missed, with an error in a change of 2.7% among films, against a bar of 2% and 22% for predicting no change", "least_change_taken_as_resolved": "4%"}, "mean coordination number": {"bar": "missed, with an error in a change of 13% (15% among films), against a bar of 10% and 69% for predicting no change", "least_change_taken_as_resolved": "17%"}}, "failed": {"refractive index": "an error in a change of 76%, against a bar of 3.5% and 18% for predicting no change"}}, "atoms_in_the_cell": {"N": 54, "Si": 46}, "density_g_per_cm3": 2.964, "youngs_modulus_gpa": 267.584, "mean_coordination": 3.44, "mean_bond_length_angstrom": 1.784, "formation_energy_ev_per_atom": -1.02, "pressure_gpa": -4.189, "static_dielectric_constant": 8.167, "refractive_index": 2.219, "bulk_modulus_gpa": 164.09, "shear_modulus_gpa": 108.932, "electronic_dielectric_constant": 4.625, "hse06_gap_between_levels_at_gamma_ev": 2.08, "failures": [], "structure_from_the_learned_potential": {"cubic_cell_side_angstrom": 10.469, "positions_angstrom": {"N": [[7.482, 3.664, 5.178], [5.232, 4.59, 9.135], [6.675, 2.869, 1.269], [1.644, 2.384, 6.501], [6.68, 6.328, 4.701], [6.808, 8.9, 0.996], [9.319, 9.453, 10.12], [1.788, 5.723, 7.442], [2.819, 5.872, 2.163], [4.109, 6.182, 5.542], [6.444, 0.078, 3.515], [7.98, 8.044, 7.058], [9.256, 7.546, 1.724], [4.37, 3.322, 6.004], [10.202, 1.555, 0.588], [9.152, 6.099, 5.398], [3.481, 9.708, 9.76], [7.87, 1.27, 9.318], [4.246, 1.945, 3.02], [2.705, 5.291, 9.999], [4.743, 7.118, 0.332], [5.141, 1.603, 9.723], [7.453, 7.287, 9.729], [9.645, 6.23, 8.586], [6.573, 2.689, 7.432], [4.16, 3.615, 0.912], [7.89, 4.217, 9.556], [10.231, 3.709, 4.744], [8.988, 1.261, 4.283], [5.425, 8.714, 5.904], [8.79, 8.887, 4.415], [7.358, 0.152, 6.412], [2.882, 8.591, 2.104], [5.12, 7.242, 3.121], [2.812, 8.663, 6.772], [3.06, 3.054, 8.597], [0.458, 3.862, 9.41], [9.293, 2.09, 6.874], [7.203, 5.506, 7.35], [2.421, 0.721, 1.399], [2.411, 4.375, 4.445], [0.582, 0.042, 5.677], [9.466, 4.513, 0.914], [1.657, 3.372, 1.575], [0.071, 10.122, 2.638], [0.191, 0.397, 8.535], [3.978, 7.1, 8.327], [1.44, 1.795, 3.783], [5.879, 9.376, 8.668], [1.317, 8.069, 9.015], [4.039, 0.678, 7.275], [5.186, 4.427, 3.441], [0.21, 7.907, 6.478], [7.327, 5.478, 1.917]], "Si": [[6.169, 5.835, 3.136], [0.579, 6.938, 7.865], [6.049, 10.239, 1.767], [1.955, 4.42, 8.711], [2.763, 4.584, 1.091], [4.045, 4.536, 4.837], [5.299, 7.317, 4.885], [0.551, 9.463, 9.65], [7.624, 5.335, 5.686], [2.524, 2.003, 2.475], [5.162, 3.187, 2.219], [3.186, 6.698, 6.863], [9.394, 0.699, 9.75], [9.516, 4.806, 9.526], [3.906, 7.221, 1.912], [9.046, 5.851, 2.138], [4.249, 5.976, 9.585], [7.796, 1.489, 7.562], [8.939, 2.715, 5.246], [0.811, 0.185, 1.131], [6.668, 9.159, 7.074], [7.869, 10.422, 4.623], [0.339, 1.193, 7.003], [4.388, 3.157, 9.718], [3.562, 9.913, 1.17], [10.083, 5.333, 4.145], [0.164, 0.662, 4.057], [8.332, 8.313, 0.445], [1.357, 3.105, 4.924], [4.121, 9.942, 5.943], [7.64, 4.188, 0.809], [5.142, 1.022, 4.264], [6.614, 1.439, 0.191], [6.018, 8.181, 10.102], [4.652, 0.187, 8.851], [8.02, 6.782, 8.209], [1.785, 8.157, 3.58], [6.018, 2.728, 5.762], [0.284, 3.177, 0.59], [9.954, 8.529, 3.036], [1.824, 5.842, 3.63], [6.681, 4.205, 8.31], [9.104, 7.801, 5.752], [2.953, 8.482, 8.657], [1.355, 8.984, 5.769], [3.297, 2.315, 7.051]]}}, "structure_relaxed_by_dft": {"cubic_cell_side_angstrom": 10.469, "positions_angstrom": {"N": [[7.518, 3.715, 5.183], [5.263, 4.536, 9.185], [6.674, 2.864, 1.243], [1.642, 2.381, 6.496], [6.659, 6.351, 4.711], [6.778, 8.908, 0.965], [9.315, 9.458, 10.14], [1.787, 5.682, 7.481], [2.817, 5.849, 2.17], [4.099, 6.168, 5.562], [6.503, 0.122, 3.466], [7.928, 8.064, 7.006], [9.239, 7.551, 1.722], [4.386, 3.31, 5.997], [10.199, 1.567, 0.574], [9.165, 6.146, 5.394], [3.495, 9.637, 9.775], [7.86, 1.268, 9.311], [4.28, 1.942, 3.013], [2.721, 5.257, 10.019], [4.749, 7.089, 0.377], [5.116, 1.554, 9.703], [7.435, 7.305, 9.706], [9.636, 6.249, 8.558], [6.598, 2.703, 7.424], [4.15, 3.582, 0.918], [7.908, 4.218, 9.557], [10.257, 3.735, 4.761], [9.017, 1.292, 4.287], [5.333, 8.793, 5.821], [8.827, 8.915, 4.397], [7.349, 0.174, 6.372], [2.859, 8.594, 2.134], [5.09, 7.243, 3.133], [2.699, 8.349, 6.966], [3.058, 3.05, 8.597], [0.452, 3.878, 9.433], [9.303, 2.088, 6.874], [7.194, 5.516, 7.352], [2.423, 0.735, 1.386], [2.428, 4.373, 4.436], [0.565, 0.027, 5.682], [9.464, 4.538, 0.932], [1.648, 3.362, 1.591], [0.069, 10.139, 2.623], [0.186, 0.375, 8.534], [4.057, 7.003, 8.39], [1.458, 1.795, 3.787], [5.851, 9.365, 8.617], [1.287, 8.004, 9.148], [3.99, 0.681, 7.244], [5.191, 4.433, 3.437], [0.236, 7.978, 6.483], [7.324, 5.475, 1.93]], "Si": [[6.158, 5.854, 3.149], [0.604, 6.973, 7.844], [6.064, 10.246, 1.77], [1.952, 4.414, 8.722], [2.76, 4.558, 1.096], [4.063, 4.544, 4.85], [5.258, 7.339, 4.899], [0.543, 9.439, 9.663], [7.635, 5.386, 5.689], [2.551, 2.003, 2.489], [5.174, 3.192, 2.215], [3.199, 6.657, 6.932], [9.388, 0.7, 9.739], [9.518, 4.839, 9.516], [3.889, 7.216, 1.925], [9.028, 5.859, 2.158], [4.285, 5.914, 9.645], [7.8, 1.483, 7.541], [8.96, 2.741, 5.255], [0.798, 0.222, 1.132], [6.59, 9.178, 6.996], [7.898, 10.447, 4.599], [0.346, 1.173, 6.99], [4.378, 3.117, 9.72], [3.535, 9.908, 1.155], [10.097, 5.354, 4.173], [0.186, 0.656, 4.076], [8.305, 8.313, 0.429], [1.381, 3.107, 4.927], [3.983, 10.099, 5.682], [7.636, 4.191, 0.799], [5.227, 1.083, 4.29], [6.596, 1.427, 0.155], [5.976, 8.184, 10.06], [4.605, 0.147, 8.786], [8.011, 6.815, 8.181], [1.768, 8.161, 3.592], [6.062, 2.764, 5.751], [0.278, 3.195, 0.601], [9.952, 8.546, 3.029], [1.859, 5.848, 3.638], [6.697, 4.205, 8.316], [9.15, 7.86, 5.769], [2.94, 8.351, 8.71], [1.574, 9.04, 5.776], [3.297, 2.304, 7.053]]}}, "run_times": ["melt and quenches on learned NEPs in LAMMPS, and an anneal on PET-MAD-S 1.6, 6 runs (100 atoms): 4,560 to 5,128 s each on 4 vCPUs (AMD EPYC).", "r²SCAN+rVV10 relaxation in VASP, 6 runs (100 atoms): 442 to 1,733 s each on 16 vCPUs (AMD EPYC, Intel Xeon).", "r²SCAN response to a field in VASP, 4 runs (100 atoms): 586 to 1,644 s each on 16 vCPUs (AMD EPYC).", "r²SCAN+rVV10 force constants in VASP, 3 runs (100 atoms): 418 to 531 s each on 16 vCPUs (AMD EPYC, Intel Xeon).", "r²SCAN+rVV10 elastic constants in VASP, 6 runs (100 atoms): 412 to 823 s each on 16 vCPUs (AMD EPYC, Intel Xeon).", "HSE06 levels in VASP, 4 runs (100 atoms): 85 to 233 s each on 16 vCPUs (AMD EPYC, Intel Xeon).", "r²SCAN optical spectrum in VASP, 4 runs (100 atoms): 268 to 586 s each on 16 vCPUs (AMD EPYC, Intel Xeon).", "r²SCAN+rVV10 force constants in VASP, with no result: 387 s on 16 vCPUs (AMD EPYC)."]}